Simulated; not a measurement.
{"formula": "SmTiO3", "space_group": "Pnma", "property": "magnetic ground state among collinear orders", "method": {"name": "r²SCAN+U (U = 1.4 eV on Ti)", "program": "our DFT code", "known_error": "On oxides and halides with a U in our tests, it told rightly whether a magnet has a net moment or is an antiferromagnet in 158 of 184, missed measured ordered moments by 0.3 μB on average, and gave an order to 10 of 11 that really have none. Its competing phases and elements may have used one too. Put on one zero, their energies agreed within 0.13 meV per atom in nine of ten, but about one magnetic run in fifty ended in another state."}, "notes": ["The moments are spins alone, and a site's is that within a sphere whose radius is about 0.4 of its atom's shortest bond.", "Sm is calculated as trivalent, with its 4f electrons held in the core, so their moment and levels are left out. Its PAW file is pslibrary's, regenerated with an added f projector that was set by agreement with VASP.", "Sm's empty 4f level may really lie below the conduction band, and narrow the gap.", "A U can give moments to a compound with one d electron that really has none, as it does the metal SrVO₃, and VO₂, whose ions really pair."], "caution": "Some of these results are doubtful; see the notes after them.", "values": {"magnetic_order_without_4f_moments": "ferromagnetic", "kind_of_order_is_decided_in_this_method": true, "net_moment_without_4f_moments_μB_per_formula_unit": 1.0, "magnetisation_without_4f_moments_T": 0.19, "site_moments_without_4f_moments_μB": {"Ti": 0.68}, "list_of_orders": [{"order": "parallel spins", "energy_meV_per_magnetic_atom": 0}, {"order": "spins opposed in half of the Ti–Ti pairs at 3.85 Å, none at 3.96 Å and none at 5.42 Å", "energy_meV_per_magnetic_atom": 2.2}, {"order": "spins opposed in all of the Ti–Ti pairs at 3.85 Å, none at 3.96 Å and none at 5.42 Å", "energy_meV_per_magnetic_atom": 4.3}, {"order": "spins opposed in none of the Ti–Ti pairs at 3.85 Å, half at 3.96 Å and all at 5.42 Å", "energy_meV_per_magnetic_atom": 6.0}, {"order": "spins opposed in all of the Ti–Ti pairs at 3.85 Å, all at 3.96 Å and none at 5.42 Å", "energy_meV_per_magnetic_atom": 15.1}]}, "structure": {"cell": {"a": 5.774, "b": 7.699, "c": 5.422}, "sites": [["Sm", "4c", 0.0712, 0.25, 0.4787], ["Ti", "4a", 0, 0, 0], ["O", "4c", 0.4668, 0.25, 0.6108], ["O", "8d", 0.1937, 0.5524, 0.6955]], "relaxed_in": "r²SCAN+U (U = 1.4 eV on Ti)", "starting_structure": "a calculated one from the Materials Project"}, "measured": ["The measured magnetic order of its Ti atoms is antiferromagnetic, in a G-type pattern, from magnetisation measurements, on a single crystal, at low temperature (Gössling et al., arXiv:cond-mat/0608531, 2006).", "A real order can be non-collinear, or repeat over a longer distance than any of the few arrangements that are calculated."], "ground_state": {"method": "r²SCAN+U", "program": "our DFT code", "energy_above_hull_meV_per_atom": 0}, "notes_on_the_results": {"notes": ["By their coarse meshes of k-points, the list's energies can be several meV off.", "The lowest calculated mixture of competing phases rests on the fitted energy of Ti, with which that metal's compounds are usually off by 0.1 eV for each of its atoms, and seldom by over 0.3. Alloys and other metal-rich compounds of Ti are left out in r²SCAN+U, and one of them might lower the mixture.", "The pairs that O bridges at over 140° are Ti–O–Ti at 3.85 Å (144°) and 3.96 Å (147°).", "This is the lowest state found from 18 collinear starts. The list's distances and energies, per Ti, are from rougher runs with fewer k-points, on the structure relaxed from parallel spins. With the full k-points, and relaxed only where that promised a gain, the best other state of short period lies 4.3 meV per Ti higher. An order that turns over less often, as with two layers up and two down, lies closer to parallel spins, at +2.2 meV per Ti with the full k-points, but isn't counted as the best other state. The list leaves out further states, from +6.0 up.", "The electrons with a U may settle in several states, and this is the lowest that a search found in this cell."]}}